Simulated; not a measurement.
{"formula": "NaSrTiF6", "space_group": "P2_12_12_1", "property": "relaxed structure and formation energy", "method": {"name": "r²SCAN+U (U = 1.4 eV on Ti)", "program": "dft", "known_error": "On oxides and halides with a U in our tests, it missed measured formation enthalpies by 0.03 eV per atom and volumes by 1% on average. Its competing phases and elements may have used any of our builds. Put on one zero, their energies agreed within 0.13 meV per atom in nine of ten, but about one magnetic run in fifty ended in another state."}, "notes": ["A learned potential took the relaxation's first steps, and DFT finished it. No distortion of lower symmetry was looked for, except any that an order of spins or orbitals brings, so the crystal may be unstable against one.", "The hull is built from a list of measured and predicted phases of these elements, in the same method. Most of those were relaxed by a learned potential and then loosely by DFT, which in a few left the potential's cell as it was.", "The energies of the metals with a U, and of O₂, F₂ and Cl₂, each have a shift that is fitted to measured formation enthalpies.", "In our tests on fluorides of Cr and Co, the method favoured the metal's higher valence by about 0.2 eV per metal atom, which bears on the energy above the hull.", "A label such as F1 counts that element's sites, in the structure's order.", "The formation energy is relative to bcc Na, fcc Sr (ferromagnetic in r²SCAN, unlike the real metal; the moments lower that metal by about 8 meV per Sr atom), Ti's fitted energy and F₂'s fitted energy.", "Our list of phases has no other structure of this formula, so none was compared.", "The relaxed crystal is itself among the listed phases, one from the Materials Project.", "In our tests on five chlorides and bromides, the gap in r²SCAN with a U was up to 1.5 eV too narrow. We have tested no fluoride, whose gap may be several eV too narrow.", "r²SCAN+U can choose the wrong magnetic order, or give one to a crystal that really has none.", "A U can give moments to a compound with one d electron that really has none, as it does the metal SrVO₃, and VO₂, whose ions really pair."], "caution": "Some of these results are doubtful; see the notes after them.", "values": {"formation_energy_eV_per_atom": -3.738, "energy_above_hull_meV_per_atom": 14, "band_gap_eV": 2.14, "gap_is_direct": true, "least_direct_gap_eV": 2.14, "density_g_per_cm3": 3.41, "volume_Å3_per_atom": 14.76, "magnetic_order": "ferromagnetic", "kind_of_order_is_decided_in_this_method": false, "net_moment_μB_per_formula_unit": 1.0, "dimensions_of_bonding": 3, "is_polar": false, "nearest_neighbours_Å": {"Ti–F": 1.93, "Na–F": 2.24, "Sr–F": 2.38}, "neighbours": {"Na": "6 F at 2.24 to 2.36 Å [NaF₆ octahedron, angles 71 to 113°; 1 more F at 3.07 Å]", "Sr": "7 F at 2.38 to 2.65 Å", "Ti": "6 F at 1.93 to 2.03 Å [TiF₆ octahedron, angles 82 to 103°]", "F1, F2, F4 and F5": "1 Ti at 1.93 to 2.00 Å, 1 Na at 2.24 to 2.35 Å and 1 Sr at 2.38 to 2.48 Å", "F3": "1 Ti at 2.01 Å, 2 Na at 2.25 and 2.36 Å and 1 Sr at 2.65 Å", "F6": "1 Ti at 2.03 Å and 2 Sr at 2.48 and 2.58 Å"}, "shortest_distances_of_other_pairs_Å": {"Na–Ti": 3.32, "Sr–Ti": 3.61, "Na–Na": 3.74, "Na–Sr": 3.78}, "lowest_mixture_of_other_formulas": [{"formula": "NaTiF4", "space_group": "Pbcn", "share_of_atoms": 0.667, "formation_energy_eV_per_atom": -3.501, "structure_is_from": "the Materials Project"}, {"formula": "SrF2", "space_group": "Fm-3m", "share_of_atoms": 0.333, "formation_energy_eV_per_atom": -4.254, "structure_is_from": "the Materials Project"}], "energy_above_that_mixture_meV_per_atom": 14}, "structure": {"cell": {"a": 5.454, "b": 9.525, "c": 10.226}, "sites": [["Na", "4a", 0.0498, 0.1494, 0.0825], ["Sr", "4a", 0.008, 0.6898, 0.8251], ["Ti", "4a", 0.0333, 0.4948, 0.1278], ["F", "4a", 0.1456, 0.9991, 0.5347], ["F", "4a", 0.1682, 0.8281, 0.3231], ["F", "4a", 0.2029, 0.647, 0.5914], ["F", "4a", 0.221, 0.1179, 0.2912], ["F", "4a", 0.2032, 0.5089, 0.2943], ["F", "4a", 0.2132, 0.6627, 0.0509]], "relaxed_in": "r²SCAN+U (U = 1.4 eV on Ti)", "before_relaxation": {"source": "a calculated one from the Materials Project", "space_group": "P2_12_12_1", "cell": {"a": 5.522, "b": 9.615, "c": 10.464}, "sites": [["Na", "4a", 0.0439, 0.1479, 0.0846], ["Sr", "4a", 0.0065, 0.6872, 0.8243], ["Ti", "4a", 0.0374, 0.4993, 0.1259], ["F", "4a", 0.1429, 0.9972, 0.5343], ["F", "4a", 0.1616, 0.8359, 0.3169], ["F", "4a", 0.2064, 0.6444, 0.5881], ["F", "4a", 0.2139, 0.124, 0.2958], ["F", "4a", 0.2207, 0.5193, 0.2855], ["F", "4a", 0.2208, 0.6634, 0.0462]]}}, "notes_on_the_results": {"notes": ["The lowest orders that were compared lie within 1 meV per magnetic atom of each other, so in this method the crystal would order only below about 10 K, if at all, unless other pairs of spins couple more strongly.", "Through its 6 F, Na shares edges with 1 Sr and 2 Ti, and corners with 2 Na (Na–F–Na 108°), 4 Sr and 2 Ti. Through its 7 F, Sr shares edges with 1 Na and 2 Ti, and corners with 4 Na, 2 Sr and 3 Ti. Through its 6 F, Ti shares edges with 2 Na and 2 Sr, and corners with 2 Na and 3 Sr.", "The magnetic order is undecided, since the lowest states are too close to rank with confidence.", "Occupations of the d shells' natural orbitals, out of 1 for each spin, with U = 1.4 eV on Ti: Ti, majority 0.99, 0.20, 0.16, 0.10 × 2 and minority 0.18, 0.16, 0.09 × 2, 0.07.", "The electrons with a U may settle in several states, and this is the lowest that a search found in this cell.", "The band gap is direct, at Γ. Both edges of the gap belong to the majority spin. The valence bands are as high at the zone-boundary point k = (0.5, 0, 0.5), to within 0.01 eV. Here k is in the reciprocal axes of the conventional cell."]}, "run_times": {"relaxation_and_ground_state": ["The learned potential PET-MAD, first guess at the structure, which DFT may not use (36 atoms): 14 s on 4 vCPUs (AMD EPYC).", "r²SCAN+U single point, 13 runs (spin-polarised): from 25 s (36 atoms, 12 k-points, light settings) to 5.8 min (36 atoms, 72 k-points) on 16 vCPUs (Intel Xeon), summing to 17 min.", "r²SCAN+U single point, 9 runs (36 atoms, light settings): from 23 s (12 k-points) to 83 s (18 k-points, spin-polarised) on 4 vCPUs (Intel Xeon), summing to 8.9 min.", "r²SCAN+U search for the lowest filling of the orbitals, 2 runs (36 atoms, 8 k-points, spin-polarised, light settings): 80 s to 4.9 min each on 4 vCPUs.", "r²SCAN+U relaxation (36 atoms, 24 k-points, spin-polarised, 8 steps): 84 s on 16 vCPUs (Intel Xeon).", "r²SCAN+U single point with band energies, 2 runs (36 atoms, 72 k-points, spin-polarised): 2.8 min (bands at 60 k-points) and 3.9 min (bands at 23 k-points) on 16 vCPUs (Intel Xeon).", "Together these used 7.7 vCPU-hours."]}}